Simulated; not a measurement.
{"material": "amorphous Sn₇₉Si₁₃Zn₈ oxide", "family": "amorphous oxide semiconductors", "design": {"base": "Sn", "second": "Zn", "second_percent": 8, "third": "Si", "third_percent": 13, "fourth": null, "fourth_percent": 0}, "nominal_atomic_percent": {"O": 65.75, "Si": 4.45, "Sn": 27.05, "Zn": 2.74}, "method": "One cell of this glass, which learned potentials quenched from the melt and DFT then relaxed. One cell's values scatter about the glass's. Springs kept the hot anions from pairing. So fast a quench leaves more disorder than a real glass has, and the composition may really crystallise or unmix. VASP then calculated the cells in r²SCAN+rVV10 at one k-point, without spin. A learned potential proposes how the ions follow a strain or a field, and directions in which it slides are pinned. That can leave one cell's modulus a fifth too high. The moduli are Voigt's averages, an upper bound. Neighbours are counted within 1.32 times the cation's usual distance to its three nearest anions, and their means are over the cations. The mean bond length averages each kind of bond's median. The formation energy is from the elements' crystals and molecules, with no correction. The electrons' responses are plain r²SCAN's. The spectrum is of independent electrons on a finer mesh, with the empty bands raised by HSE06's shift. Tauc's line is fitted where α is 30,000 to 200,000 per cm, and no gap is given where it ends well below the cells' lowest transitions. The index is at 633 nm, from ε∞ in a finite field, with that spectrum's dispersion.", "check_against_measurements": {"summary": "Against measurements on dense films and bulk glasses of oxides and oxynitrides, this method's mean error, and its root-mean-square error in a change, were: density 1% low and 5% (45 cases); Young's modulus 18% low and 21% (29 cases); index 1% high and 3% (34 cases); dielectric constant κ 3% low and 37% (76 cases); Tauc gap 13% low and 23% (31 cases, and 1 with no value). Over amorphous materials of all sorts, they were 1% high and 2% for 50 bond lengths, and 1% high and 13% for 53 coordination numbers. No formation energy or thermal conductivity was compared.", "properties": {"density": {"bar": "met", "least_change_taken_as_resolved": "12%"}, "Young's modulus": {"bar": "missed, with an error in a change of 21% (23% among films), against a bar of 11% and 64% for predicting no change", "least_change_taken_as_resolved": "26%"}, "refractive index": {"bar": "missed, with an error in a change of 4.1% among films, against a bar of 3.5% and 19% for predicting no change", "least_change_taken_as_resolved": "7%"}, "dielectric constant κ": {"bar": "missed, with an error in a change of 37% (45% among films), against a bar of 15% and 90% for predicting no change", "least_change_taken_as_resolved": "57%"}, "mean bond length": {"bar": "missed, with an error in a change of 2.7% among films, against a bar of 2% and 22% for predicting no change", "least_change_taken_as_resolved": "4%"}, "mean coordination number": {"bar": "missed, with an error in a change of 13% (15% among films), against a bar of 10% and 69% for predicting no change", "least_change_taken_as_resolved": "17%"}}}, "atoms_in_the_cell": {"O": 66, "Si": 5, "Sn": 27, "Zn": 2}, "density_g_per_cm3": 5.608, "youngs_modulus_gpa": 92.036, "mean_coordination": 5.5, "mean_bond_length_angstrom": 2.013, "formation_energy_ev_per_atom": -1.839, "bulk_modulus_gpa": 72.374, "shear_modulus_gpa": 35.727, "failures": [], "structure_from_the_learned_potential": {"cubic_cell_side_angstrom": 11.047, "positions_angstrom": {"O": [[3.777, 3.563, 8.332], [4.516, 6.154, 7.412], [3.021, 8.486, 8.901], [6.177, 10.383, 3.384], [8.238, 8.89, 2.028], [7.813, 8.52, 7.694], [3.715, 4.418, 1.784], [5.904, 5.269, 5.472], [7.609, 0.209, 6.481], [2.322, 2.172, 9.828], [1.106, 7.176, 3.482], [0.574, 0.169, 9.814], [1.034, 2.599, 3.155], [8.585, 10.353, 9.571], [9.658, 3.406, 2.399], [5.324, 1.829, 3.55], [6.835, 6.574, 2.621], [1.868, 5.066, 4.628], [5.99, 8.101, 5.167], [10.824, 8.717, 1.111], [6.412, 1.368, 9.124], [5.808, 2.28, 6.524], [6.304, 4.386, 1.594], [2.887, 9.287, 3.268], [8.698, 1.806, 10.872], [10.899, 3.571, 9.273], [3.013, 7.06, 1.457], [8.201, 9.109, 4.868], [10.542, 1.244, 5.015], [9.129, 6.292, 6.031], [7.961, 1.194, 3.913], [0.104, 9.679, 3.72], [3.124, 8.15, 5.937], [10.155, 8.394, 8.522], [1.853, 5.584, 7.661], [7.892, 4.146, 4.177], [0.256, 7.587, 5.821], [10.053, 10.099, 6.212], [8.716, 3.024, 6.372], [6.875, 4.209, 7.792], [6.584, 1.269, 1.499], [9.69, 1.268, 8.118], [3.147, 1.661, 1.375], [1.599, 10.208, 6.424], [4.633, 2.961, 10.784], [3.622, 3.35, 5.572], [4.157, 6.28, 3.593], [10.72, 4.054, 5.115], [1.057, 4.652, 1.634], [1.213, 2.382, 6.964], [9.568, 6.369, 3.159], [5.092, 8.282, 2.007], [2.497, 1.205, 4.706], [8.896, 5.622, 0.7], [8.298, 7.849, 10.359], [6.152, 9.938, 11.045], [3.24, 9.486, 0.596], [9.699, 11.034, 2.344], [3.591, 0.87, 7.451], [5.257, 9.372, 8.053], [1.181, 10.864, 1.632], [4.704, 6.976, 10.452], [2.352, 4.993, 10.136], [0.522, 2.442, 0.643], [3.823, 11.01, 9.845], [4.77, 10.466, 5.7]], "Si": [[3.469, 8.595, 1.947], [6.613, 0.825, 3.119], [10.905, 9.995, 2.087], [8.718, 8.806, 9.169], [0.14, 3.292, 1.988]], "Sn": [[9.339, 10.764, 4.361], [3.428, 9.841, 7.237], [3.178, 6.444, 8.936], [9.225, 7.514, 1.054], [2.518, 3.465, 0.357], [5.138, 6.19, 1.549], [10.849, 5.98, 4.652], [6.558, 9.628, 6.446], [7.834, 4.792, 6.08], [4.69, 9.066, 10.103], [4.544, 6.794, 5.461], [1.555, 3.11, 5.074], [2.339, 5.742, 2.828], [8.225, 4.965, 2.427], [9.577, 8.2, 6.627], [4.351, 1.782, 9.116], [1.564, 8.754, 4.75], [2.183, 0.218, 10.977], [10.423, 1.79, 9.966], [6.818, 8.508, 3.282], [7.624, 1.887, 7.52], [0.088, 0.622, 6.847], [5.137, 2.745, 1.648], [1.6, 3.791, 8.454], [7.377, 0.37, 10.719], [5.014, 4.154, 6.921], [4.314, 1.394, 5.514]], "Zn": [[9.312, 2.749, 4.437], [2.102, 0.915, 2.913]]}}, "structure_relaxed_by_dft": {"cubic_cell_side_angstrom": 11.031, "positions_angstrom": {"O": [[3.776, 3.557, 8.324], [4.487, 6.153, 7.402], [2.998, 8.475, 8.891], [6.184, 10.375, 3.401], [8.173, 8.885, 1.935], [7.784, 8.498, 7.652], [3.69, 4.382, 1.801], [5.886, 5.26, 5.454], [7.586, 0.196, 6.451], [2.329, 2.156, 9.814], [1.12, 7.169, 3.477], [0.586, 0.168, 9.747], [1.065, 2.609, 3.136], [8.539, 10.317, 9.539], [9.641, 3.405, 2.402], [5.325, 1.839, 3.56], [6.831, 6.564, 2.644], [1.891, 5.063, 4.636], [5.993, 8.085, 5.161], [10.789, 8.691, 1.093], [6.427, 1.357, 9.131], [5.805, 2.27, 6.551], [6.285, 4.381, 1.609], [2.877, 9.302, 3.257], [8.721, 1.763, 10.906], [10.888, 3.57, 9.269], [3.011, 7.051, 1.454], [8.234, 9.071, 4.83], [10.55, 1.25, 5.017], [9.114, 6.287, 6.017], [7.964, 1.21, 3.927], [0.102, 9.671, 3.708], [3.13, 8.148, 5.919], [10.126, 8.364, 8.486], [1.821, 5.598, 7.666], [7.879, 4.144, 4.188], [0.263, 7.589, 5.814], [10.036, 10.098, 6.214], [8.709, 3.035, 6.393], [6.856, 4.257, 7.802], [6.585, 1.277, 1.51], [9.668, 1.271, 8.108], [3.16, 1.628, 1.371], [1.595, 10.197, 6.418], [4.642, 2.952, 10.768], [3.623, 3.349, 5.574], [4.158, 6.262, 3.571], [10.721, 4.053, 5.104], [1.038, 4.666, 1.63], [1.207, 2.388, 6.957], [9.561, 6.369, 3.153], [5.088, 8.277, 2.017], [2.495, 1.2, 4.699], [8.866, 5.595, 0.689], [8.245, 7.797, 10.304], [6.104, 9.949, 0.034], [3.23, 9.473, 0.586], [9.651, 11.0, 2.332], [3.591, 0.871, 7.436], [5.252, 9.363, 8.047], [1.155, 10.851, 1.605], [4.711, 6.961, 10.432], [2.361, 4.98, 10.135], [0.528, 2.443, 0.641], [3.814, 10.981, 9.801], [4.756, 10.449, 5.69]], "Si": [[3.465, 8.593, 1.942], [6.616, 0.838, 3.129], [10.873, 9.973, 2.07], [8.684, 8.768, 9.127], [0.139, 3.299, 1.985]], "Sn": [[9.34, 10.76, 4.359], [3.418, 9.835, 7.236], [3.167, 6.438, 8.937], [9.187, 7.494, 1.012], [2.506, 3.444, 0.364], [5.132, 6.188, 1.564], [10.836, 5.981, 4.646], [6.527, 9.609, 6.431], [7.817, 4.796, 6.091], [4.685, 9.05, 10.084], [4.537, 6.781, 5.443], [1.56, 3.101, 5.062], [2.332, 5.726, 2.822], [8.215, 4.961, 2.435], [9.553, 8.198, 6.588], [4.365, 1.777, 9.101], [1.567, 8.751, 4.74], [2.183, 0.208, 10.943], [10.415, 1.787, 9.953], [6.831, 8.503, 3.275], [7.626, 1.861, 7.513], [0.102, 0.618, 6.86], [5.118, 2.737, 1.652], [1.605, 3.789, 8.443], [7.378, 0.35, 10.731], [5.014, 4.159, 6.92], [4.315, 1.399, 5.507]], "Zn": [[9.303, 2.752, 4.446], [2.101, 0.88, 2.909]]}}, "run_times": ["melt and quench on the learned potential PET-MAD-S 1.6, 6 runs (99 to 102 atoms): 2,406 to 7,042 s each on 16 vCPUs (AMD EPYC).", "r²SCAN+rVV10 relaxation in VASP, 6 runs (99 to 102 atoms): 509 to 2,582 s each on 16 vCPUs (AMD EPYC, Intel Xeon).", "r²SCAN response to a field in VASP, 4 runs (99 to 102 atoms): 1,402 to 2,543 s each on 16 vCPUs (AMD EPYC, Intel Xeon).", "r²SCAN+rVV10 force constants in VASP, 4 runs (99 to 102 atoms): 1,213 to 1,707 s each on 16 vCPUs (AMD EPYC, Intel Xeon).", "r²SCAN+rVV10 elastic constants in VASP, 6 runs (99 to 102 atoms): 2,011 to 3,642 s each on 16 vCPUs (AMD EPYC, Intel Xeon).", "HSE06 levels in VASP, 4 runs (99 to 102 atoms): 177 to 327 s each on 16 vCPUs (AMD EPYC, Intel Xeon).", "r²SCAN optical spectrum in VASP, 4 runs (99 to 102 atoms): 1,710 to 2,445 s each on 16 vCPUs (AMD EPYC, Intel Xeon)."]}